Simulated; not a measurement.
{"material": "Pd in Cu", "family": "solutes and stacking faults in copper", "design": {"metal": "Cu", "solute": "Pd"}, "subject": "A solute's effect on the intrinsic stacking fault of an fcc metal", "method": "The DFT code: r²SCAN with PAW at 420 eV and Gaussian smearing of 0.2 eV, extrapolated to none. Periodic stacks of six close-packed layers of four atoms, with and without an intrinsic fault, have their atoms relaxed in a fixed cell, on a mesh of 15×15×5 k-points, or 17×17×6 in Cu. A solute's volume comes from the stress in a cube of 108 atoms, which the learned potential PET-OMat relaxes first. It has 6×6×6 k-points, or 3×3×3 where a solute off centre leaves too little symmetry, which moved three solutes' volumes by 0.3 to 0.8 Å³. Solutes from Ti to Co, Nb to Ru and Ta to Os are given a starting spin. If PET-OMat finds that a rattle lowers any stack with the solute, all four start from its rattled minima. Those stacks, and the ones with spin in Ag or Au, have 11×11×4 k-points, or 13×13×5 in Cu. Those with Fe or Co have 9×9×3, which moved their unrelaxed slopes by under 0.2 mJ/m². They are also relaxed from four random fillings of that atom's d shell, and the lowest state counts.", "check_against_measurements": {"summary": "Six pure metals' faults were compared with the medians of electron microscopy's values (among them Cockayne 1971, Stobbs 1971, Jenkins 1972, Carter 1977, Mills 1989 and Balk 2001), and the ratio between two of them was about 30% off. Five solutes' slopes were 1.6 mJ/m² off for each at.%, against 2.7 for predicting no change: Sn in Ag (Ruff 1967), and in Cu, where ours were all steeper, Al (Carter 1977 and others), Mn (Phil. Mag. A 56, 161, 1987), Zn (Howie 1961) and Ge (J. Phys. Soc. Japan 18 Suppl. II, 118, 1963), the last two being single alloys of 8 to 10 at.% that we set against other studies' pure Cu. A sixth, Mg in Al (Kritzinger 1967), whose measured change is within its own error, was missed by 36. Those slopes took the pure metal as the zero. After tests in thicker stacks the third layer replaced it, and the same five are then 0.95 mJ/m² off, which is no fresh test. Differences between solutes were tested only within Cu, while nothing checks a solute in Au or the added volume.", "properties": {"slope of the stacking-fault energy": {"bar": "missed, with an error of 1.6 mJ/m² on five solutes in Cu and Ag, which is just at the bar and beats the 2.7 of predicting no change, though counting an imprecise measurement in Al would make both about 15, and the slope's zero has since been changed", "least_change_taken_as_resolved": "2.4 mJ/m² per at.%"}}}, "limits": "All is at 0 K. The solute takes the place of a metal atom and lies at random, so it doesn't gather at the fault, and whether it would dissolve or precipitate isn't tested. Each solute has six images of itself two bond lengths away in its layer, with their spins parallel. The third layer is the slope's zero, which leaves out whatever the solute does from afar, as by swelling the lattice. For six solutes in Cu, five of them picked since their third layer lay far from the pure metal's value, stacks of twelve layers gave slopes within 1.0 mJ/m² of these with their own farthest layer as the zero, and within 2.6 with the pure metal as the zero. All four slopes that were checked in Cu were 0.4 to 1.2 mJ/m² too negative, so the sign of a slope smaller than that is unsure. Lower states are sought only in the stacks with Fe or Co, from four other starts, which may miss one. Any other cell with spin starts from one state.", "values": [{"property": "volume that one dissolved atom adds", "value": 4.031, "unit": "Å³"}, {"property": "stacking-fault energy of the pure metal", "value": 51.074, "unit": "mJ/m²"}, {"property": "slope of the stacking-fault energy", "value": 0.92, "unit": "mJ/m² per at.%"}], "report": "Cu is fcc here, with a = 3.577 Å and a bulk modulus of 163 GPa.\nIn the grain, Pd (in place of one Cu, 12 neighbours at 2.57 Å and the next at 3.58) changes the volume by +4.03 Å³, or +35% of one Cu atom's. The learned potential PET-OMat relaxed that cell, and r²SCAN's forces on it were too small to ask for a further step.\nAt 0 K, the intrinsic stacking fault of pure Cu costs 51.1 mJ/m². With Pd as a quarter of the first, second or third layer from the fault, it costs 61.4, 54.6 or 52.2. In so thin a stack the solute's images can shift all three alike, so the third is taken as the zero. A random solution has the first two's differences from it on both sides of the fault, so each at.% changes the fault's energy by +0.92 mJ/m².", "cells": [{"cell": "clean grain", "dft_version": "0.2.0", "k_mesh": [6, 6, 6], "energy_eV": -716173.368090774, "stress_GPa": [[-0.0239, 0.0, -0.0], [0.0, -0.0239, -0.0], [-0.0, -0.0, -0.0239]], "total_site_moment_bohr_magnetons": 0.0, "start_made_by": "the ideal lattice", "start_angstrom": {"symbols": ["Cu", "Cu", "Cu", "Cu", "Cu", "Cu", "Cu", "Cu", "Cu", "Cu", "Cu", "Cu", "Cu", "Cu", "Cu", "Cu", "Cu", "Cu", "Cu", "Cu", "Cu", "Cu", "Cu", "Cu", "Cu", "Cu", "Cu", "Cu", "Cu", "Cu", "Cu", "Cu", "Cu", "Cu", "Cu", "Cu", "Cu", "Cu", "Cu", "Cu", "Cu", "Cu", "Cu", "Cu", "Cu", "Cu", "Cu", "Cu", "Cu", "Cu", "Cu", "Cu", "Cu", "Cu", "Cu", "Cu", "Cu", "Cu", "Cu", "Cu", "Cu", "Cu", "Cu", "Cu", "Cu", "Cu", "Cu", "Cu", "Cu", "Cu", "Cu", "Cu", "Cu", "Cu", "Cu", "Cu", "Cu", "Cu", "Cu", "Cu", "Cu", "Cu", "Cu", "Cu", "Cu", "Cu", "Cu", "Cu", "Cu", "Cu", "Cu", "Cu", "Cu", "Cu", "Cu", "Cu", "Cu", "Cu", "Cu", "Cu", "Cu", "Cu", "Cu", "Cu", "Cu", "Cu", "Cu", "Cu"], "cell": [[10.7304, 0.0, 0.0], [0.0, 10.7304, 0.0], [0.0, 0.0, 10.7304]], "positions": [[0.0, 0.0, 0.0], [0.0, 1.7884, 1.7884], [1.7884, 0.0, 1.7884], [1.7884, 1.7884, 0.0], [0.0, 0.0, 3.5768], [0.0, 1.7884, 5.3652], [1.7884, 0.0, 5.3652], [1.7884, 1.7884, 3.5768], [0.0, 0.0, 7.1536], [0.0, 1.7884, 8.942], [1.7884, 0.0, 8.942], [1.7884, 1.7884, 7.1536], [0.0, 3.5768, 0.0], [0.0, 5.3652, 1.7884], [1.7884, 3.5768, 1.7884], [1.7884, 5.3652, 0.0], [0.0, 3.5768, 3.5768], [0.0, 5.3652, 5.3652], [1.7884, 3.5768, 5.3652], [1.7884, 5.3652, 3.5768], [0.0, 3.5768, 7.1536], [0.0, 5.3652, 8.942], [1.7884, 3.5768, 8.942], [1.7884, 5.3652, 7.1536], [0.0, 7.1536, 0.0], [0.0, 8.942, 1.7884], [1.7884, 7.1536, 1.7884], [1.7884, 8.942, 0.0], [0.0, 7.1536, 3.5768], [0.0, 8.942, 5.3652], [1.7884, 7.1536, 5.3652], [1.7884, 8.942, 3.5768], [0.0, 7.1536, 7.1536], [0.0, 8.942, 8.942], [1.7884, 7.1536, 8.942], [1.7884, 8.942, 7.1536], [3.5768, 0.0, 0.0], [3.5768, 1.7884, 1.7884], [5.3652, 0.0, 1.7884], [5.3652, 1.7884, 0.0], [3.5768, 0.0, 3.5768], [3.5768, 1.7884, 5.3652], [5.3652, 0.0, 5.3652], [5.3652, 1.7884, 3.5768], [3.5768, 0.0, 7.1536], [3.5768, 1.7884, 8.942], [5.3652, 0.0, 8.942], [5.3652, 1.7884, 7.1536], [3.5768, 3.5768, 0.0], [3.5768, 5.3652, 1.7884], [5.3652, 3.5768, 1.7884], [5.3652, 5.3652, 0.0], [3.5768, 3.5768, 3.5768], [3.5768, 5.3652, 5.3652], [5.3652, 3.5768, 5.3652], [5.3652, 5.3652, 3.5768], [3.5768, 3.5768, 7.1536], [3.5768, 5.3652, 8.942], [5.3652, 3.5768, 8.942], [5.3652, 5.3652, 7.1536], [3.5768, 7.1536, 0.0], [3.5768, 8.942, 1.7884], [5.3652, 7.1536, 1.7884], [5.3652, 8.942, 0.0], [3.5768, 7.1536, 3.5768], [3.5768, 8.942, 5.3652], [5.3652, 7.1536, 5.3652], [5.3652, 8.942, 3.5768], [3.5768, 7.1536, 7.1536], [3.5768, 8.942, 8.942], [5.3652, 7.1536, 8.942], [5.3652, 8.942, 7.1536], [7.1536, 0.0, 0.0], [7.1536, 1.7884, 1.7884], [8.942, 0.0, 1.7884], [8.942, 1.7884, 0.0], [7.1536, 0.0, 3.5768], [7.1536, 1.7884, 5.3652], [8.942, 0.0, 5.3652], [8.942, 1.7884, 3.5768], [7.1536, 0.0, 7.1536], [7.1536, 1.7884, 8.942], [8.942, 0.0, 8.942], [8.942, 1.7884, 7.1536], [7.1536, 3.5768, 0.0], [7.1536, 5.3652, 1.7884], [8.942, 3.5768, 1.7884], [8.942, 5.3652, 0.0], [7.1536, 3.5768, 3.5768], [7.1536, 5.3652, 5.3652], [8.942, 3.5768, 5.3652], [8.942, 5.3652, 3.5768], [7.1536, 3.5768, 7.1536], [7.1536, 5.3652, 8.942], [8.942, 3.5768, 8.942], [8.942, 5.3652, 7.1536], [7.1536, 7.1536, 0.0], [7.1536, 8.942, 1.7884], [8.942, 7.1536, 1.7884], [8.942, 8.942, 0.0], [7.1536, 7.1536, 3.5768], [7.1536, 8.942, 5.3652], [8.942, 7.1536, 5.3652], [8.942, 8.942, 3.5768], [7.1536, 7.1536, 7.1536], [7.1536, 8.942, 8.942], [8.942, 7.1536, 8.942], [8.942, 8.942, 7.1536]]}, "relaxed_by_dft_angstrom": {"symbols": ["Cu", "Cu", "Cu", "Cu", "Cu", "Cu", "Cu", "Cu", "Cu", "Cu", "Cu", "Cu", "Cu", "Cu", "Cu", "Cu", "Cu", "Cu", "Cu", "Cu", "Cu", "Cu", "Cu", "Cu", "Cu", "Cu", "Cu", "Cu", "Cu", "Cu", "Cu", "Cu", "Cu", "Cu", "Cu", "Cu", "Cu", "Cu", "Cu", "Cu", "Cu", "Cu", "Cu", "Cu", "Cu", "Cu", "Cu", "Cu", "Cu", "Cu", "Cu", "Cu", "Cu", "Cu", "Cu", "Cu", "Cu", "Cu", "Cu", "Cu", "Cu", "Cu", "Cu", "Cu", "Cu", "Cu", "Cu", "Cu", "Cu", "Cu", "Cu", "Cu", "Cu", "Cu", "Cu", "Cu", "Cu", "Cu", "Cu", "Cu", "Cu", "Cu", "Cu", "Cu", "Cu", "Cu", "Cu", "Cu", "Cu", "Cu", "Cu", "Cu", "Cu", "Cu", "Cu", "Cu", "Cu", "Cu", "Cu", "Cu", "Cu", "Cu", "Cu", "Cu", "Cu", "Cu", "Cu", "Cu"], "cell": [[10.7304, 0.0, 0.0], [0.0, 10.7304, 0.0], [0.0, 0.0, 10.7304]], "positions": [[-0.0, -0.0, -0.0], [-0.0, 1.7884, 1.7884], [1.7884, -0.0, 1.7884], [1.7884, 1.7884, -0.0], [-0.0, -0.0, 3.5768], [-0.0, 1.7884, 5.3652], [1.7884, -0.0, 5.3652], [1.7884, 1.7884, 3.5768], [-0.0, -0.0, 7.1536], [-0.0, 1.7884, 8.942], [1.7884, -0.0, 8.942], [1.7884, 1.7884, 7.1536], [-0.0, 3.5768, -0.0], [-0.0, 5.3652, 1.7884], [1.7884, 3.5768, 1.7884], [1.7884, 5.3652, -0.0], [-0.0, 3.5768, 3.5768], [-0.0, 5.3652, 5.3652], [1.7884, 3.5768, 5.3652], [1.7884, 5.3652, 3.5768], [-0.0, 3.5768, 7.1536], [-0.0, 5.3652, 8.942], [1.7884, 3.5768, 8.942], [1.7884, 5.3652, 7.1536], [-0.0, 7.1536, -0.0], [-0.0, 8.942, 1.7884], [1.7884, 7.1536, 1.7884], [1.7884, 8.942, -0.0], [-0.0, 7.1536, 3.5768], [-0.0, 8.942, 5.3652], [1.7884, 7.1536, 5.3652], [1.7884, 8.942, 3.5768], [-0.0, 7.1536, 7.1536], [-0.0, 8.942, 8.942], [1.7884, 7.1536, 8.942], [1.7884, 8.942, 7.1536], [3.5768, -0.0, -0.0], [3.5768, 1.7884, 1.7884], [5.3652, -0.0, 1.7884], [5.3652, 1.7884, -0.0], [3.5768, -0.0, 3.5768], [3.5768, 1.7884, 5.3652], [5.3652, -0.0, 5.3652], [5.3652, 1.7884, 3.5768], [3.5768, -0.0, 7.1536], [3.5768, 1.7884, 8.942], [5.3652, -0.0, 8.942], [5.3652, 1.7884, 7.1536], [3.5768, 3.5768, -0.0], [3.5768, 5.3652, 1.7884], [5.3652, 3.5768, 1.7884], [5.3652, 5.3652, -0.0], [3.5768, 3.5768, 3.5768], [3.5768, 5.3652, 5.3652], [5.3652, 3.5768, 5.3652], [5.3652, 5.3652, 3.5768], [3.5768, 3.5768, 7.1536], [3.5768, 5.3652, 8.942], [5.3652, 3.5768, 8.942], [5.3652, 5.3652, 7.1536], [3.5768, 7.1536, -0.0], [3.5768, 8.942, 1.7884], [5.3652, 7.1536, 1.7884], [5.3652, 8.942, -0.0], [3.5768, 7.1536, 3.5768], [3.5768, 8.942, 5.3652], [5.3652, 7.1536, 5.3652], [5.3652, 8.942, 3.5768], [3.5768, 7.1536, 7.1536], [3.5768, 8.942, 8.942], [5.3652, 7.1536, 8.942], [5.3652, 8.942, 7.1536], [7.1536, -0.0, -0.0], [7.1536, 1.7884, 1.7884], [8.942, -0.0, 1.7884], [8.942, 1.7884, -0.0], [7.1536, -0.0, 3.5768], [7.1536, 1.7884, 5.3652], [8.942, -0.0, 5.3652], [8.942, 1.7884, 3.5768], [7.1536, -0.0, 7.1536], [7.1536, 1.7884, 8.942], [8.942, -0.0, 8.942], [8.942, 1.7884, 7.1536], [7.1536, 3.5768, -0.0], [7.1536, 5.3652, 1.7884], [8.942, 3.5768, 1.7884], [8.942, 5.3652, -0.0], [7.1536, 3.5768, 3.5768], [7.1536, 5.3652, 5.3652], [8.942, 3.5768, 5.3652], [8.942, 5.3652, 3.5768], [7.1536, 3.5768, 7.1536], [7.1536, 5.3652, 8.942], [8.942, 3.5768, 8.942], [8.942, 5.3652, 7.1536], [7.1536, 7.1536, -0.0], [7.1536, 8.942, 1.7884], [8.942, 7.1536, 1.7884], [8.942, 8.942, -0.0], [7.1536, 7.1536, 3.5768], [7.1536, 8.942, 5.3652], [8.942, 7.1536, 5.3652], [8.942, 8.942, 3.5768], [7.1536, 7.1536, 7.1536], [7.1536, 8.942, 8.942], [8.942, 7.1536, 8.942], [8.942, 8.942, 7.1536]]}}, {"cell": "grain with one Pd", "site": "in place of one Cu, 12 neighbours at 2.57 Å and the next at 3.58", "energy_from_the_grain_eV": 0.0, "k_mesh": [6, 6, 6], "energy_eV": -716528.2122652101, "stress_GPa": [[-0.5564, -0.0, -0.0], [-0.0, -0.5564, -0.0], [-0.0, -0.0, -0.5564]], "total_site_moment_bohr_magnetons": 0.0, "start_made_by": "relaxation in the learned potential PET-OMat", "start_angstrom": {"symbols": ["Pd", "Cu", "Cu", "Cu", "Cu", "Cu", "Cu", "Cu", "Cu", "Cu", "Cu", "Cu", "Cu", "Cu", "Cu", "Cu", "Cu", "Cu", "Cu", "Cu", "Cu", "Cu", "Cu", "Cu", "Cu", "Cu", "Cu", "Cu", "Cu", "Cu", "Cu", "Cu", "Cu", "Cu", "Cu", "Cu", "Cu", "Cu", "Cu", "Cu", "Cu", "Cu", "Cu", "Cu", "Cu", "Cu", "Cu", "Cu", "Cu", "Cu", "Cu", "Cu", "Cu", "Cu", "Cu", "Cu", "Cu", "Cu", "Cu", "Cu", "Cu", "Cu", "Cu", "Cu", "Cu", "Cu", "Cu", "Cu", "Cu", "Cu", "Cu", "Cu", "Cu", "Cu", "Cu", "Cu", "Cu", "Cu", "Cu", "Cu", "Cu", "Cu", "Cu", "Cu", "Cu", "Cu", "Cu", "Cu", "Cu", "Cu", "Cu", "Cu", "Cu", "Cu", "Cu", "Cu", "Cu", "Cu", "Cu", "Cu", "Cu", "Cu", "Cu", "Cu", "Cu", "Cu", "Cu", "Cu"], "cell": [[10.7304, 0.0, 0.0], [0.0, 10.7304, 0.0], [0.0, 0.0, 10.7304]], "positions": [[0.001142, 0.002503, 0.005775], [0.001142, 1.821121, 1.824393], [1.81976, 0.002503, 1.824393], [1.81976, 1.821121, 0.005775], [0.001142, 0.002503, 3.581826], [0.001142, 1.791839, 5.370975], [1.790477, 0.002503, 5.370975], [1.794157, 1.795518, 3.590581], [0.001142, 0.002503, 7.160124], [0.001142, 1.821121, 8.917557], [1.81976, 0.002503, 8.917557], [1.794157, 1.795518, 7.151369], [0.001142, 3.578555, 0.005775], [0.001142, 5.367703, 1.79511], [1.794157, 3.587309, 1.79879], [1.790477, 5.367703, 0.005775], [0.001142, 3.586845, 3.590117], [0.001142, 5.367703, 5.370975], [1.792194, 3.582285, 5.370975], [1.792194, 5.367703, 3.585557], [0.001142, 3.586845, 7.151833], [0.001142, 5.367703, 8.94684], [1.794157, 3.587309, 8.94316], [1.792194, 5.367703, 7.156393], [0.001142, 7.156852, 0.005775], [0.001142, 8.914285, 1.824393], [1.794157, 7.148097, 1.79879], [1.81976, 8.914285, 0.005775], [0.001142, 7.148561, 3.590117], [0.001142, 8.943568, 5.370975], [1.792194, 7.153121, 5.370975], [1.794157, 8.939888, 3.590581], [0.001142, 7.148561, 7.151833], [0.001142, 8.914285, 8.917557], [1.794157, 7.148097, 8.94316], [1.794157, 8.939888, 7.151369], [3.577193, 0.002503, 0.005775], [3.585948, 1.795518, 1.79879], [5.366342, 0.002503, 1.79511], [5.366342, 1.791839, 0.005775], [3.585484, 0.002503, 3.590117], [3.580924, 1.793556, 5.370975], [5.366342, 0.002503, 5.370975], [5.366342, 1.793556, 3.585557], [3.585484, 0.002503, 7.151833], [3.585948, 1.795518, 8.94316], [5.366342, 0.002503, 8.94684], [5.366342, 1.793556, 7.156393], [3.585484, 3.586845, 0.005775], [3.580924, 5.367703, 1.796828], [5.366342, 3.582285, 1.796828], [5.366342, 5.367703, 0.005775], [3.58035, 3.581712, 3.584984], [3.579881, 5.367703, 5.370975], [5.366342, 3.581243, 5.370975], [5.366342, 5.367703, 3.584515], [3.58035, 3.581712, 7.156966], [3.580924, 5.367703, 8.945123], [5.366342, 3.582285, 8.945123], [5.366342, 5.367703, 7.157435], [3.585484, 7.148561, 0.005775], [3.585948, 8.939888, 1.79879], [5.366342, 7.153121, 1.796828], [5.366342, 8.943568, 0.005775], [3.58035, 7.153694, 3.584984], [3.580924, 8.941851, 5.370975], [5.366342, 7.154163, 5.370975], [5.366342, 8.941851, 3.585557], [3.58035, 7.153694, 7.156966], [3.585948, 8.939888, 8.94316], [5.366342, 7.153121, 8.945123], [5.366342, 8.941851, 7.156393], [7.15549, 0.002503, 0.005775], [7.146735, 1.795518, 1.79879], [8.912924, 0.002503, 1.824393], [8.912924, 1.821121, 0.005775], [7.1472, 0.002503, 3.590117], [7.151759, 1.793556, 5.370975], [8.942206, 0.002503, 5.370975], [8.938527, 1.795518, 3.590581], [7.1472, 0.002503, 7.151833], [7.146735, 1.795518, 8.94316], [8.912924, 0.002503, 8.917557], [8.938527, 1.795518, 7.151369], [7.1472, 3.586845, 0.005775], [7.151759, 5.367703, 1.796828], [8.938527, 3.587309, 1.79879], [8.942206, 5.367703, 0.005775], [7.152333, 3.581712, 3.584984], [7.152802, 5.367703, 5.370975], [8.940489, 3.582285, 5.370975], [8.940489, 5.367703, 3.585557], [7.152333, 3.581712, 7.156966], [7.151759, 5.367703, 8.945123], [8.938527, 3.587309, 8.94316], [8.940489, 5.367703, 7.156393], [7.1472, 7.148561, 0.005775], [7.146735, 8.939888, 1.79879], [8.938527, 7.148097, 1.79879], [8.912924, 8.914285, 0.005775], [7.152333, 7.153694, 3.584984], [7.151759, 8.941851, 5.370975], [8.940489, 7.153121, 5.370975], [8.938527, 8.939888, 3.590581], [7.152333, 7.153694, 7.156966], [7.146735, 8.939888, 8.94316], [8.938527, 7.148097, 8.94316], [8.938527, 8.939888, 7.151369]]}, "relaxed_by_dft_angstrom": {"symbols": ["Pd", "Cu", "Cu", "Cu", "Cu", "Cu", "Cu", "Cu", "Cu", "Cu", "Cu", "Cu", "Cu", "Cu", "Cu", "Cu", "Cu", "Cu", "Cu", "Cu", "Cu", "Cu", "Cu", "Cu", "Cu", "Cu", "Cu", "Cu", "Cu", "Cu", "Cu", "Cu", "Cu", "Cu", "Cu", "Cu", "Cu", "Cu", "Cu", "Cu", "Cu", "Cu", "Cu", "Cu", "Cu", "Cu", "Cu", "Cu", "Cu", "Cu", "Cu", "Cu", "Cu", "Cu", "Cu", "Cu", "Cu", "Cu", "Cu", "Cu", "Cu", "Cu", "Cu", "Cu", "Cu", "Cu", "Cu", "Cu", "Cu", "Cu", "Cu", "Cu", "Cu", "Cu", "Cu", "Cu", "Cu", "Cu", "Cu", "Cu", "Cu", "Cu", "Cu", "Cu", "Cu", "Cu", "Cu", "Cu", "Cu", "Cu", "Cu", "Cu", "Cu", "Cu", "Cu", "Cu", "Cu", "Cu", "Cu", "Cu", "Cu", "Cu", "Cu", "Cu", "Cu", "Cu", "Cu", "Cu"], "cell": [[10.7304, 0.0, 0.0], [0.0, 10.7304, 0.0], [0.0, 0.0, 10.7304]], "positions": [[0.001142, 0.002503, 0.005775], [0.001142, 1.821121, 1.824393], [1.81976, 0.002503, 1.824393], [1.81976, 1.821121, 0.005775], [0.001142, 0.002503, 3.581826], [0.001142, 1.791838, 5.370975], [1.790477, 0.002503, 5.370975], [1.794157, 1.795518, 3.590581], [0.001142, 0.002503, 7.160124], [0.001142, 1.821121, 8.917557], [1.81976, 0.002503, 8.917557], [1.794157, 1.795518, 7.151369], [0.001142, 3.578554, 0.005775], [0.001142, 5.367703, 1.79511], [1.794157, 3.587309, 1.79879], [1.790477, 5.367703, 0.005775], [0.001142, 3.586845, 3.590117], [0.001142, 5.367703, 5.370975], [1.792194, 3.582285, 5.370975], [1.792194, 5.367703, 3.585557], [0.001142, 3.586845, 7.151833], [0.001142, 5.367703, 8.94684], [1.794157, 3.587309, 8.94316], [1.792194, 5.367703, 7.156393], [0.001142, 7.156852, 0.005775], [0.001142, 8.914285, 1.824393], [1.794157, 7.148097, 1.79879], [1.81976, 8.914285, 0.005775], [0.001142, 7.148561, 3.590117], [0.001142, 8.943568, 5.370975], [1.792194, 7.153121, 5.370975], [1.794157, 8.939888, 3.590581], [0.001142, 7.148561, 7.151833], [0.001142, 8.914285, 8.917557], [1.794157, 7.148097, 8.94316], [1.794157, 8.939888, 7.151369], [3.577193, 0.002503, 0.005775], [3.585948, 1.795518, 1.79879], [5.366342, 0.002503, 1.79511], [5.366342, 1.791838, 0.005775], [3.585484, 0.002503, 3.590117], [3.580924, 1.793556, 5.370975], [5.366342, 0.002503, 5.370975], [5.366342, 1.793556, 3.585557], [3.585484, 0.002503, 7.151833], [3.585948, 1.795518, 8.94316], [5.366342, 0.002503, 8.94684], [5.366342, 1.793556, 7.156393], [3.585484, 3.586845, 0.005775], [3.580924, 5.367703, 1.796828], [5.366342, 3.582285, 1.796828], [5.366342, 5.367703, 0.005775], [3.580351, 3.581712, 3.584984], [3.579882, 5.367703, 5.370975], [5.366342, 3.581243, 5.370975], [5.366342, 5.367703, 3.584515], [3.580351, 3.581712, 7.156966], [3.580924, 5.367703, 8.945123], [5.366342, 3.582285, 8.945123], [5.366342, 5.367703, 7.157435], [3.585484, 7.148561, 0.005775], [3.585948, 8.939888, 1.79879], [5.366342, 7.153121, 1.796828], [5.366342, 8.943568, 0.005775], [3.580351, 7.153694, 3.584984], [3.580924, 8.941851, 5.370975], [5.366342, 7.154163, 5.370975], [5.366342, 8.941851, 3.585557], [3.580351, 7.153694, 7.156966], [3.585948, 8.939888, 8.94316], [5.366342, 7.153121, 8.945123], [5.366342, 8.941851, 7.156393], [7.15549, 0.002503, 0.005775], [7.146736, 1.795518, 1.79879], [8.912924, 0.002503, 1.824393], [8.912924, 1.821121, 0.005775], [7.1472, 0.002503, 3.590117], [7.15176, 1.793556, 5.370975], [8.942206, 0.002503, 5.370975], [8.938527, 1.795518, 3.590581], [7.1472, 0.002503, 7.151833], [7.146736, 1.795518, 8.94316], [8.912924, 0.002503, 8.917557], [8.938527, 1.795518, 7.151369], [7.1472, 3.586845, 0.005775], [7.15176, 5.367703, 1.796828], [8.938527, 3.587309, 1.79879], [8.942206, 5.367703, 0.005775], [7.152333, 3.581712, 3.584984], [7.152802, 5.367703, 5.370975], [8.940489, 3.582285, 5.370975], [8.940489, 5.367703, 3.585557], [7.152333, 3.581712, 7.156966], [7.15176, 5.367703, 8.945123], [8.938527, 3.587309, 8.94316], [8.940489, 5.367703, 7.156393], [7.1472, 7.148561, 0.005775], [7.146736, 8.939888, 1.79879], [8.938527, 7.148097, 1.79879], [8.912924, 8.914285, 0.005775], [7.152333, 7.153694, 3.584984], [7.15176, 8.941851, 5.370975], [8.940489, 7.153121, 5.370975], [8.938527, 8.939888, 3.590581], [7.152333, 7.153694, 7.156966], [7.146736, 8.939888, 8.94316], [8.938527, 7.148097, 8.94316], [8.938527, 8.939888, 7.151369]]}}, {"cell": "close-packed stack, pure, with no fault", "dft_version": "0.2.0", "k_mesh": [17, 17, 6], "energy_eV": -159149.63501118048, "stress_GPa": [[0.0188, -0.0, 0.0], [-0.0, 0.0188, -0.0], [0.0, -0.0, -0.026]], "total_site_moment_bohr_magnetons": 0.0, "start_made_by": "the ideal lattice", "start_angstrom": {"symbols": ["Cu", "Cu", "Cu", "Cu", "Cu", "Cu", "Cu", "Cu", "Cu", "Cu", "Cu", "Cu", "Cu", "Cu", "Cu", "Cu", "Cu", "Cu", "Cu", "Cu", "Cu", "Cu", "Cu", "Cu"], "cell": [[5.058642, -0.0, 0.0], [2.529321, 4.380912, 0.0], [0.0, -0.0, 12.391091]], "positions": [[0.0, 0.0, 0.0], [1.26466, 2.190456, 0.0], [2.529321, -0.0, 0.0], [3.793981, 2.190456, 0.0], [1.26466, 0.730152, 2.065182], [2.529321, 2.920608, 2.065182], [3.793981, 0.730152, 2.065182], [5.058642, 2.920608, 2.065182], [2.529321, 1.460304, 4.130364], [3.793981, 3.65076, 4.130364], [5.058642, 1.460304, 4.130364], [6.323302, 3.65076, 4.130364], [3.793981, 2.190456, 6.195546], [2.529321, -0.0, 6.195546], [1.26466, 2.190456, 6.195546], [0.0, -0.0, 6.195546], [5.058642, 2.920608, 8.260728], [3.793981, 0.730152, 8.260728], [2.529321, 2.920608, 8.260728], [1.26466, 0.730152, 8.260728], [6.323302, 3.65076, 10.32591], [5.058642, 1.460304, 10.32591], [3.793981, 3.65076, 10.32591], [2.529321, 1.460304, 10.32591]]}, "relaxed_by_dft_angstrom": {"symbols": ["Cu", "Cu", "Cu", "Cu", "Cu", "Cu", "Cu", "Cu", "Cu", "Cu", "Cu", "Cu", "Cu", "Cu", "Cu", "Cu", "Cu", "Cu", "Cu", "Cu", "Cu", "Cu", "Cu", "Cu"], "cell": [[5.058642, 0.0, 0.0], [2.529321, 4.380912, 0.0], [0.0, 0.0, 12.391091]], "positions": [[-0.0, -0.0, 0.0], [1.26466, 2.190456, 0.0], [2.529321, -0.0, 0.0], [3.793981, 2.190456, 0.0], [1.26466, 0.730152, 2.065182], [2.529321, 2.920608, 2.065182], [3.793981, 0.730152, 2.065182], [5.058642, 2.920608, 2.065182], [2.529321, 1.460304, 4.130364], [3.793981, 3.65076, 4.130364], [5.058642, 1.460304, 4.130364], [6.323302, 3.65076, 4.130364], [3.793981, 2.190456, 6.195546], [2.529321, -0.0, 6.195546], [1.26466, 2.190456, 6.195546], [-0.0, -0.0, 6.195546], [5.058642, 2.920608, 8.260728], [3.793981, 0.730152, 8.260728], [2.529321, 2.920608, 8.260728], [1.26466, 0.730152, 8.260728], [6.323302, 3.65076, 10.32591], [5.058642, 1.460304, 10.32591], [3.793981, 3.65076, 10.32591], [2.529321, 1.460304, 10.32591]]}}, {"cell": "close-packed stack, pure, with a fault", "dft_version": "0.2.0", "k_mesh": [17, 17, 6], "energy_eV": -159149.56436518327, "stress_GPa": [[0.0863, -0.001, 0.0045], [-0.001, 0.0851, -0.0026], [0.0045, -0.0026, -0.3107]], "total_site_moment_bohr_magnetons": 0.0, "start_made_by": "the ideal lattice", "start_angstrom": {"symbols": ["Cu", "Cu", "Cu", "Cu", "Cu", "Cu", "Cu", "Cu", "Cu", "Cu", "Cu", "Cu", "Cu", "Cu", "Cu", "Cu", "Cu", "Cu", "Cu", "Cu", "Cu", "Cu", "Cu", "Cu"], "cell": [[5.058642, -0.0, 0.0], [2.529321, 4.380912, 0.0], [-1.26466, 0.730152, 12.391091]], "positions": [[0.0, 0.0, 0.0], [1.26466, 2.190456, 0.0], [2.529321, -0.0, 0.0], [3.793981, 2.190456, 0.0], [1.26466, 0.730152, 2.065182], [2.529321, 2.920608, 2.065182], [3.793981, 0.730152, 2.065182], [5.058642, 2.920608, 2.065182], [2.529321, 1.460304, 4.130364], [3.793981, 3.65076, 4.130364], [5.058642, 1.460304, 4.130364], [6.323302, 3.65076, 4.130364], [3.793981, 2.190456, 6.195546], [5.058642, 4.380912, 6.195546], [1.26466, 2.190456, 6.195546], [2.529321, 4.380912, 6.195546], [5.058642, 2.920608, 8.260728], [3.793981, 0.730152, 8.260728], [2.529321, 2.920608, 8.260728], [1.26466, 0.730152, 8.260728], [1.26466, 3.65076, 10.32591], [0.0, 1.460304, 10.32591], [3.793981, 3.65076, 10.32591], [2.529321, 1.460304, 10.32591]]}, "relaxed_by_dft_angstrom": {"symbols": ["Cu", "Cu", "Cu", "Cu", "Cu", "Cu", "Cu", "Cu", "Cu", "Cu", "Cu", "Cu", "Cu", "Cu", "Cu", "Cu", "Cu", "Cu", "Cu", "Cu", "Cu", "Cu", "Cu", "Cu"], "cell": [[5.058642, 0.0, 0.0], [2.529321, 4.380912, 0.0], [-1.26466, 0.730152, 12.391091]], "positions": [[2.9e-05, -1.7e-05, 0.003569], [1.264689, 2.190439, 0.003569], [2.52935, -1.7e-05, 0.003569], [3.79401, 2.190439, 0.003569], [1.264682, 0.730139, 2.069665], [2.529342, 2.920595, 2.069665], [3.794003, 0.730139, 2.069665], [5.058663, 2.920595, 2.069665], [2.52933, 1.460299, 4.131481], [3.793991, 3.650755, 4.131481], [5.058651, 1.460299, 4.131481], [6.323312, 3.650755, 4.131481], [3.793972, 2.190461, 6.194429], [5.058632, 4.380917, 6.194429], [1.264651, 2.190461, 6.194429], [2.529311, 4.380917, 6.194429], [5.05862, 2.920621, 8.256245], [3.79396, 0.730165, 8.256245], [2.529299, 2.920621, 8.256245], [1.264639, 0.730165, 8.256245], [1.264631, 3.650777, 10.322341], [-2.9e-05, 1.460321, 10.322341], [3.793952, 3.650777, 10.322341], [2.529292, 1.460321, 10.322341]]}}, {"cell": "close-packed stack, one Pd, with no fault", "k_mesh": [17, 17, 6], "energy_eV": -159504.46908744483, "stress_GPa": [[-0.2263, -0.0, 0.0], [-0.0, -0.2263, 0.0], [0.0, 0.0, 0.1603]], "total_site_moment_bohr_magnetons": 0.0, "start_made_by": "the ideal lattice", "start_angstrom": {"symbols": ["Pd", "Cu", "Cu", "Cu", "Cu", "Cu", "Cu", "Cu", "Cu", "Cu", "Cu", "Cu", "Cu", "Cu", "Cu", "Cu", "Cu", "Cu", "Cu", "Cu", "Cu", "Cu", "Cu", "Cu"], "cell": [[5.082684, 0.0, 0.0], [2.541342, 4.401733, 0.0], [0.0, 0.0, 12.449981]], "positions": [[0.0, 0.0, 0.0], [1.270671, 2.200867, 0.0], [2.541342, 0.0, 0.0], [3.812013, 2.200867, 0.0], [1.270671, 0.733622, 2.074997], [2.541342, 2.934489, 2.074997], [3.812013, 0.733622, 2.074997], [5.082684, 2.934489, 2.074997], [2.541342, 1.467244, 4.149994], [3.812013, 3.668111, 4.149994], [5.082684, 1.467244, 4.149994], [6.353354, 3.668111, 4.149994], [3.812013, 2.200867, 6.224991], [2.541342, 0.0, 6.224991], [1.270671, 2.200867, 6.224991], [-0.0, 0.0, 6.224991], [5.082684, 2.934489, 8.299987], [3.812013, 0.733622, 8.299987], [2.541342, 2.934489, 8.299987], [1.270671, 0.733622, 8.299987], [6.353354, 3.668111, 10.374984], [5.082684, 1.467244, 10.374984], [3.812013, 3.668111, 10.374984], [2.541342, 1.467244, 10.374984]]}, "relaxed_by_dft_angstrom": {"symbols": ["Pd", "Cu", "Cu", "Cu", "Cu", "Cu", "Cu", "Cu", "Cu", "Cu", "Cu", "Cu", "Cu", "Cu", "Cu", "Cu", "Cu", "Cu", "Cu", "Cu", "Cu", "Cu", "Cu", "Cu"], "cell": [[5.082684, 0.0, 0.0], [2.541342, 4.401733, 0.0], [0.0, 0.0, 12.449981]], "positions": [[-0.0, 0.0, 0.0], [1.270671, 2.200867, 0.0], [2.541342, 0.0, 0.0], [3.812013, 2.200867, 0.0], [1.283563, 0.741066, 2.120311], [2.541342, 2.919602, 2.120311], [3.799121, 0.741066, 2.120311], [5.082684, 2.934489, 2.081552], [2.541342, 1.467244, 4.172545], [3.814488, 3.666682, 4.163521], [5.082684, 1.470103, 4.163521], [6.35088, 3.666682, 4.163521], [3.812013, 2.200867, 6.224991], [2.541342, 0.0, 6.224991], [1.270671, 2.200867, 6.224991], [-0.0, 0.0, 6.224991], [5.082684, 2.934489, 8.277437], [3.809538, 0.735051, 8.286461], [2.541342, 2.931631, 8.286461], [1.273146, 0.735051, 8.286461], [6.340463, 3.660668, 10.32967], [5.082684, 1.482131, 10.32967], [3.824905, 3.660668, 10.32967], [2.541342, 1.467244, 10.368429]]}}, {"cell": "close-packed stack, one Pd in layer 1 from a fault", "k_mesh": [17, 17, 6], "energy_eV": -159504.38340010302, "stress_GPa": [[-0.1416, 0.0049, -0.0147], [0.0049, -0.136, 0.0085], [-0.0147, 0.0085, -0.2775]], "total_site_moment_bohr_magnetons": 0.0, "start_made_by": "the ideal lattice", "start_angstrom": {"symbols": ["Pd", "Cu", "Cu", "Cu", "Cu", "Cu", "Cu", "Cu", "Cu", "Cu", "Cu", "Cu", "Cu", "Cu", "Cu", "Cu", "Cu", "Cu", "Cu", "Cu", "Cu", "Cu", "Cu", "Cu"], "cell": [[5.082684, 0.0, 0.0], [2.541342, 4.401733, 0.0], [-1.270671, 0.733622, 12.449981]], "positions": [[0.0, 0.0, 0.0], [1.270671, 2.200867, 0.0], [2.541342, 0.0, 0.0], [3.812013, 2.200867, 0.0], [1.270671, 0.733622, 2.074997], [2.541342, 2.934489, 2.074997], [3.812013, 0.733622, 2.074997], [5.082684, 2.934489, 2.074997], [2.541342, 1.467244, 4.149994], [3.812013, 3.668111, 4.149994], [5.082684, 1.467244, 4.149994], [6.353354, 3.668111, 4.149994], [3.812013, 2.200867, 6.224991], [5.082684, 4.401733, 6.224991], [1.270671, 2.200867, 6.224991], [2.541342, 4.401733, 6.224991], [5.082684, 2.934489, 8.299987], [3.812013, 0.733622, 8.299987], [2.541342, 2.934489, 8.299987], [1.270671, 0.733622, 8.299987], [1.270671, 3.668111, 10.374984], [0.0, 1.467244, 10.374984], [3.812013, 3.668111, 10.374984], [2.541342, 1.467244, 10.374984]]}, "relaxed_by_dft_angstrom": {"symbols": ["Pd", "Cu", "Cu", "Cu", "Cu", "Cu", "Cu", "Cu", "Cu", "Cu", "Cu", "Cu", "Cu", "Cu", "Cu", "Cu", "Cu", "Cu", "Cu", "Cu", "Cu", "Cu", "Cu", "Cu"], "cell": [[5.082684, 0.0, 0.0], [2.541342, 4.401733, 0.0], [-1.270671, 0.733622, 12.449981]], "positions": [[-2.8e-05, 1.6e-05, 0.00729], [1.274968, 2.198386, 0.002519], [2.541323, 0.004966, 0.002145], [3.807703, 2.1984, 0.002145], [1.28401, 0.741078, 2.127248], [2.541555, 2.919209, 2.127248], [3.798438, 0.74146, 2.125864], [5.082379, 2.934665, 2.079723], [2.541692, 1.467043, 4.177317], [3.816299, 3.665636, 4.165345], [5.082202, 1.472086, 4.163059], [6.348921, 3.666107, 4.163059], [3.813081, 2.200826, 6.226149], [5.083253, 4.400828, 6.226149], [1.269537, 2.201521, 6.225222], [2.5408, 4.402046, 6.216641], [5.079806, 2.93615, 8.280882], [3.813224, 0.732923, 8.279352], [2.544325, 2.937536, 8.278929], [1.269523, 0.729515, 8.278929], [1.270447, 3.65572, 10.325753], [0.010618, 1.473633, 10.325753], [3.812429, 3.667871, 10.369505], [2.531068, 1.473176, 10.323587]]}}, {"cell": "close-packed stack, one Pd in layer 2 from a fault", "k_mesh": [17, 17, 6], "energy_eV": -159504.39281175556, "stress_GPa": [[-0.1428, 0.0034, -0.0196], [0.0034, -0.1388, 0.0113], [-0.0196, 0.0113, -0.2297]], "total_site_moment_bohr_magnetons": 0.0, "start_made_by": "the ideal lattice", "start_angstrom": {"symbols": ["Cu", "Cu", "Cu", "Cu", "Pd", "Cu", "Cu", "Cu", "Cu", "Cu", "Cu", "Cu", "Cu", "Cu", "Cu", "Cu", "Cu", "Cu", "Cu", "Cu", "Cu", "Cu", "Cu", "Cu"], "cell": [[5.082684, 0.0, 0.0], [2.541342, 4.401733, 0.0], [-1.270671, 0.733622, 12.449981]], "positions": [[0.0, 0.0, 0.0], [1.270671, 2.200867, 0.0], [2.541342, 0.0, 0.0], [3.812013, 2.200867, 0.0], [1.270671, 0.733622, 2.074997], [2.541342, 2.934489, 2.074997], [3.812013, 0.733622, 2.074997], [5.082684, 2.934489, 2.074997], [2.541342, 1.467244, 4.149994], [3.812013, 3.668111, 4.149994], [5.082684, 1.467244, 4.149994], [6.353354, 3.668111, 4.149994], [3.812013, 2.200867, 6.224991], [5.082684, 4.401733, 6.224991], [1.270671, 2.200867, 6.224991], [2.541342, 4.401733, 6.224991], [5.082684, 2.934489, 8.299987], [3.812013, 0.733622, 8.299987], [2.541342, 2.934489, 8.299987], [1.270671, 0.733622, 8.299987], [1.270671, 3.668111, 10.374984], [0.0, 1.467244, 10.374984], [3.812013, 3.668111, 10.374984], [2.541342, 1.467244, 10.374984]]}, "relaxed_by_dft_angstrom": {"symbols": ["Cu", "Cu", "Cu", "Cu", "Pd", "Cu", "Cu", "Cu", "Cu", "Cu", "Cu", "Cu", "Cu", "Cu", "Cu", "Cu", "Cu", "Cu", "Cu", "Cu", "Cu", "Cu", "Cu", "Cu"], "cell": [[5.082684, 0.0, 0.0], [2.541342, 4.401733, 0.0], [-1.270671, 0.733622, 12.449981]], "positions": [[-0.010705, -0.005507, -0.041312], [1.270087, 2.212891, -0.041312], [2.551825, -0.006052, -0.04008], [3.812242, 2.200735, -0.003738], [1.270558, 0.733688, 2.0828], [2.541456, 2.934423, 2.078238], [3.811924, 0.733926, 2.078331], [5.082377, 2.934414, 2.078331], [2.554444, 1.47442, 4.197129], [3.81235, 3.653177, 4.197129], [5.069416, 1.474905, 4.196151], [6.353029, 3.668299, 4.155513], [3.812302, 2.2007, 6.247873], [5.086407, 4.399583, 6.238453], [1.270425, 2.204939, 6.235609], [2.537692, 4.39991, 6.235609], [5.083507, 2.934065, 8.297699], [3.812792, 0.733121, 8.297699], [2.540745, 2.934833, 8.296786], [1.270136, 0.733931, 8.289498], [1.272852, 3.666852, 10.356116], [0.001228, 1.466536, 10.35613], [3.810145, 3.668187, 10.355579], [2.540343, 1.468824, 10.355579]]}}, {"cell": "close-packed stack, one Pd in layer 3 from a fault", "k_mesh": [17, 17, 6], "energy_eV": -159504.39613814952, "stress_GPa": [[-0.1598, 0.0019, -0.02], [0.0019, -0.1576, 0.0115], [-0.02, 0.0115, -0.1787]], "total_site_moment_bohr_magnetons": 0.0, "start_made_by": "the ideal lattice", "start_angstrom": {"symbols": ["Cu", "Cu", "Cu", "Cu", "Cu", "Cu", "Cu", "Cu", "Pd", "Cu", "Cu", "Cu", "Cu", "Cu", "Cu", "Cu", "Cu", "Cu", "Cu", "Cu", "Cu", "Cu", "Cu", "Cu"], "cell": [[5.082684, 0.0, 0.0], [2.541342, 4.401733, 0.0], [-1.270671, 0.733622, 12.449981]], "positions": [[0.0, 0.0, 0.0], [1.270671, 2.200867, 0.0], [2.541342, 0.0, 0.0], [3.812013, 2.200867, 0.0], [1.270671, 0.733622, 2.074997], [2.541342, 2.934489, 2.074997], [3.812013, 0.733622, 2.074997], [5.082684, 2.934489, 2.074997], [2.541342, 1.467244, 4.149994], [3.812013, 3.668111, 4.149994], [5.082684, 1.467244, 4.149994], [6.353354, 3.668111, 4.149994], [3.812013, 2.200867, 6.224991], [5.082684, 4.401733, 6.224991], [1.270671, 2.200867, 6.224991], [2.541342, 4.401733, 6.224991], [5.082684, 2.934489, 8.299987], [3.812013, 0.733622, 8.299987], [2.541342, 2.934489, 8.299987], [1.270671, 0.733622, 8.299987], [1.270671, 3.668111, 10.374984], [0.0, 1.467244, 10.374984], [3.812013, 3.668111, 10.374984], [2.541342, 1.467244, 10.374984]]}, "relaxed_by_dft_angstrom": {"symbols": ["Cu", "Cu", "Cu", "Cu", "Cu", "Cu", "Cu", "Cu", "Pd", "Cu", "Cu", "Cu", "Cu", "Cu", "Cu", "Cu", "Cu", "Cu", "Cu", "Cu", "Cu", "Cu", "Cu", "Cu"], "cell": [[5.082684, 0.0, 0.0], [2.541342, 4.401733, 0.0], [-1.270671, 0.733622, 12.449981]], "positions": [[-0.000834, 0.000481, -0.018782], [1.267099, 2.202929, -0.010469], [2.54181, -0.003451, -0.009621], [3.815236, 2.202187, -0.009621], [1.258144, 0.726746, 2.034583], [2.541034, 2.948776, 2.034583], [3.824393, 0.726474, 2.035278], [5.082783, 2.934431, 2.073941], [2.541358, 1.467235, 4.151286], [3.81203, 3.668101, 4.151224], [5.082673, 1.46721, 4.151052], [6.353379, 3.668137, 4.151052], [3.824665, 2.207631, 6.268951], [5.083151, 4.387394, 6.268951], [1.257993, 2.208186, 6.267617], [2.541048, 4.401903, 6.228918], [5.08311, 2.934243, 8.318832], [3.815667, 0.731512, 8.310754], [2.54109, 2.938354, 8.307426], [1.267197, 0.731908, 8.307426], [1.271237, 3.666532, 10.374126], [0.00165, 1.467544, 10.374126], [3.811659, 3.668315, 10.371973], [2.540001, 1.468018, 10.366205]]}}], "run_times": ["r²SCAN equation of state in the DFT code (1 atoms): 16 s on 16 vCPUs (Intel Xeon).", "vibrations with the learned potential PET-OMat (108 atoms): 66 s on 16 vCPUs (Intel Xeon).", "search for sites, and vibrations, with the learned potential PET-OMat (108 atoms): 75 s on 16 vCPUs (Intel Xeon).", "r²SCAN relaxation, 4 runs (24 to 108 atoms): 39 to 138 s each on 16 vCPUs (AMD EPYC).", "r²SCAN relaxation, 4 runs (24 atoms): 69 to 516 s each on 60 vCPUs (AMD EPYC, Intel Xeon).", "search for states of lower symmetry with the learned potential PET-OMat (24 atoms): 12 s on 16 vCPUs (AMD EPYC)."]}